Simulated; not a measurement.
{"formula": "TlMg(SO4)2", "space_group": "R-3", "property": "orbital make-up of the electronic states", "method": {"name": "r²SCAN, with Löwdin's projections of the states", "program": "our DFT code", "known_error": "In our tests on 61 crystals, our DFT code and VASP agreed within 0.05 eV on a centre and 1 point on a share nine times in ten, but another choice of orbitals often changes a share by 10 to 60% of itself, and typically moves a centre by 0.1 eV, or by 0.3 for an early metal's d and 0.7 for a metal's p."}, "notes": ["Our DFT code projects the states on free atoms' orbitals, made orthogonal by Löwdin's method, and our own script averages over energy, so counts and shares are approximate.", "A shell's centre is the mean energy of the middle 80% of its filled states, over all its element's atoms, and its marks are the means around their 10% and 90% points. Its count includes its share of the bonds, so a formally empty shell has one too.", "What a shell has below the lowest energy that is counted, as in the 2s bands of N, O and F, is left out, so its count can be short.", "Energies are from the valence-band top, and states are counted down to −12 eV, or −17 for Tl 6s. A shell may have gaps between its marks, so its centre is a mean and needn't be a level. Weight in a distant band can pull a mark far out, and the centre too.", "The shares of the highest filled and the lowest empty state are means over any states that are degenerate with them. Those within 0.3 eV can differ, since a flatter band nearby can outweigh that state.", "The rest of the states lies in shells that aren't named, such as most elements' outer s, or in no orbital, as between the atoms. Most metals' empty p shells aren't projected on, so their neighbours' counts and shares take in part of that weight.", "These states are calculated without spin–orbit coupling, which would split Tl 6p.", "The remaining notes are on the crystal's structure and ground state.", "r²SCAN can choose the wrong magnetic order, or give one to a crystal that really has none."], "caution": "The crystal's structure or ground state is in some doubt; see the notes after the results.", "values": {"filled_shells": {"Tl 6s": {"electrons_per_atom": 1.5, "centre_eV": -2.88, "lower_mark_eV": -5.4, "upper_mark_eV": -0.1}, "Tl 6p": {"electrons_per_atom": 0.6, "centre_eV": -3.89, "lower_mark_eV": -8.2, "upper_mark_eV": -1.5}, "S 3p": {"electrons_per_atom": 1.2, "centre_eV": -6.28, "lower_mark_eV": -6.9, "upper_mark_eV": -4.4}, "O 2p": {"electrons_per_atom": 4.9, "centre_eV": -3.01, "lower_mark_eV": -6.9, "upper_mark_eV": -0.6}}, "shares_within_0.3_eV_of_the_valence_band_top_percent": {"O 2p": 63, "Tl 6s": 33, "Tl 6p": 1, "the rest": 3}, "shares_within_0.3_eV_of_the_conduction_band_bottom_percent": {"O 2p": 51, "Tl 6s": 46, "the rest": 2}, "shares_of_the_highest_filled_state_percent": {"O 2p": 60, "Tl 6s": 38, "the rest": 2}, "shares_of_the_lowest_empty_state_percent": {"O 2p": 53, "Tl 6s": 41, "Tl 6p": 2, "the rest": 4}}, "structure": {"cell": {"a": 4.799, "c": 21.898}, "sites": [["Tl", "3a", 0, 0, 0], ["Mg", "3b", 0, 0, 0.5], ["S", "6c", 0, 0, 0.244], ["O", "6c", 0, 0, 0.313], ["O", "18f", 0.0311, 0.3854, 0.8906]], "relaxed_in": "r²SCAN", "starting_structure": "a calculated one from the Alexandria database"}, "ground_state": {"method": "r²SCAN", "program": "our DFT code", "energy_above_hull_meV_per_atom": 78, "magnetic_order": "antiferromagnetic"}, "notes_on_the_results": {"notes": ["The remaining notes are on the crystal's structure and ground state.", "In its magnetic order, a distortion strains the crystal by up to 0.9% and shifts atoms by up to 0.07 Å, which is averaged out in the structure that is given.", "In r²SCAN, a gap as narrow as this crystal's is often half the real one, or less.", "By the formula's charges, its Tl has a partly filled s shell, so in the real crystal those ions may split into two valences, and have no moments. In our tests the lowest forms of BaBiO₃, SrBiO₃ and BiO₂ had two Bi sites and no moments."]}, "run_times": {"this_property": ["Our DFT code, r²SCAN single point with density of states (24 atoms, 96 k-points, 672-point k-mesh for the density of states, spin-polarised): 2.5 min on 16 vCPUs (Intel Xeon)."]}}